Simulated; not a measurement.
{"material": "amorphous Ti₀.₉Ta₀.₁O₂.₀₅ on 3C-SiC", "family": "amorphous insulators on silicon, germanium and other cubic channels", "design": {"channel": "3C-SiC", "host": "Ti", "guest": "Ta", "share": 0.1, "nitrogen": 0}, "what": "one periodic stack of amorphous Ti₀.₉Ta₀.₁O₂.₀₅ and 3C-SiC(001), with two interfaces", "formula": "Ta2Ti22C60O69Si70", "method": "A stack is periodic, with two abrupt interfaces on 3C-SiC(001), and has no native oxide, interlayer, hydrogen or fixed charge. Both of the channel's faces end in Si. The insulator has just enough extra anions to take the electrons of the faces' cut bonds. The insulator was melted and quenched between the faces by the learned potential PET-MAD, with every mass set to 25 u, under restraints that keep the channel whole, its back bonds free of anions, the anions apart and the film unpolarised. Then r²SCAN relaxed it for up to about eight steps at one k-point, with the channel's inner planes held, and lined up the two sides by the potentials at their atoms. The insulator's edges are medians over 6 cells of the glass alone, which PET-MAD quenched and r²SCAN relaxed. They are from PBE0 with 1/ε∞ of exact exchange, in one snapshot of PET-MAD's zero-point and 300 K vibrations. The channel's edges are HSE06's at r²SCAN's lattice, with the valence edge raised as spin–orbit coupling raises r²SCAN's. The code is our DFT code, but for the channel's lattice and spin–orbit shift and the glass's ε∞, which are VASP's.", "check_against_measurements": {"summary": "This method failed its check, against internal photoemission from one group on 12 channels and photoemission from seven groups on silicon. Between channels, a change in the insulator's conduction edge over the channel's valence edge was 0.68 eV off (root mean square), where 0.5 was allowed and predicting no change gives 0.70. A change of insulator was 0.69 eV off for electrons, against 0.64, and 0.87 for holes, against 0.92. Without silica, both were about twice as far off as predicting no change. Against internal photoemission, the conduction edges of insulators other than silica lay 0.5 eV too low on silicon, on average, and 0.5 eV too high on germanium. Barriers for holes were 0.7 eV too high on average, and Al₂O₃'s and HfO₂'s on silicon 0.9 to 2.3 eV too high. Nine of the alloy channels weren't compared, SiGe among them. The channel's gap, which the barrier for electrons subtracts, is unchecked, as are the density, the permittivity and the bonds.", "properties": {}}, "caveats": ["The potential feels no long-range field, and it sets where the ions near the interface end up, and so the interface's dipole. Melting eight pairs again in r²SCAN moved their mean barriers by up to 0.7 eV, and the standard errors leave that out.", "A stack has a gap if r²SCAN gives it over 0.3 eV at its one k-point. The others are averaged in, and the mean is unsound if they are the majority.", "By our own rule, a cell is partly crystallised if its cations' strongest Bragg peak is over half a perfect crystal's. Glassy ones have 0.15 to 0.4 of it, and some lie between.", "The hybrid's gaps of these glasses can miss those of real films by about 2 eV either way. Silica's is 9.9 eV against a measured 8.9 (Afanas'ev and Stesmans, 2000)."], "this_stack": {"electron_barrier_ev": 0.203, "hole_barrier_ev": 2.231, "r2scan_gap_at_one_k_point_ev": 1.492}, "mean_of_all_stacks": {"electron_barrier_ev": 0.853, "hole_barrier_ev": 1.579, "percent_with_a_gap": 100.0}, "partly_crystallised": false, "strongest_bragg_peak_of_the_cations": 0.445, "mean_atom_of_the_channel_faces": {"bonds_to_insulator_anions": 2.15, "bonds_to_insulator_cations": 0.0, "bonds_along_the_face": 0.0, "share_with_under_four_bonds": 0.0}, "largest_force_left_ev_angstrom": 0.232, "quench_ps": 14.4, "structure_from_learned_potential": {"lattice_angstrom": [[8.708, 4.354, 0.0], [-4.354, 8.708, 0.0], [0.0, 0.0, 29.555]], "sites_fractional": [["Si", 0.0094, 0.0032, 0.4388], ["Si", 0.2987, 0.0991, 0.4378], ["Si", 0.1962, 0.4041, 0.4398], ["Si", 0.4785, 0.4945, 0.4369], ["Si", 0.4033, 0.7983, 0.4343], ["Si", 0.692, 0.9118, 0.4494], ["Si", 0.5892, 0.1991, 0.438], ["Si", 0.8939, 0.2844, 0.4491], ["Si", 0.7655, 0.5963, 0.4455], ["Si", 0.1222, 0.7162, 0.4433], ["C", 0.2457, 0.2524, 0.404], ["C", 0.3498, 0.9513, 0.4016], ["C", 0.4462, 0.6454, 0.4006], ["C", 0.5415, 0.3491, 0.4028], ["C", 0.6489, 0.0487, 0.4052], ["C", 0.7478, 0.7526, 0.4091], ["C", 0.8449, 0.4492, 0.4114], ["C", 0.9497, 0.1531, 0.4051], ["C", 0.0546, 0.8512, 0.404], ["C", 0.1462, 0.5565, 0.4061], ["Si", 0.0968, 0.2015, 0.3678], ["Si", 0.2, 0.9005, 0.3665], ["Si", 0.2952, 0.5994, 0.3666], ["Si", 0.3952, 0.2989, 0.3666], ["Si", 0.5022, 1.0, 0.3674], ["Si", 0.6018, 0.7007, 0.3682], ["Si", 0.6986, 0.3994, 0.3693], ["Si", 0.7994, 0.0995, 0.3688], ["Si", 0.8989, 0.7985, 0.3701], ["Si", 0.9944, 0.5019, 0.3708], ["C", 0.15, 0.05, 0.3315], ["C", 0.45, 0.15, 0.3315], ["C", 0.35, 0.45, 0.3315], ["C", 0.65, 0.55, 0.3315], ["C", 0.55, 0.85, 0.3315], ["C", 0.85, 0.95, 0.3315], ["C", 0.75, 0.25, 0.3315], ["C", 0.05, 0.35, 0.3315], ["C", 0.95, 0.65, 0.3315], ["C", 0.25, 0.75, 0.3315], ["Si", 0.0, 0.0, 0.2946], ["Si", 0.3, 0.1, 0.2946], ["Si", 0.2, 0.4, 0.2946], ["Si", 0.5, 0.5, 0.2946], ["Si", 0.4, 0.8, 0.2946], ["Si", 0.7, 0.9, 0.2946], ["Si", 0.6, 0.2, 0.2946], ["Si", 0.9, 0.3, 0.2946], ["Si", 0.8, 0.6, 0.2946], ["Si", 0.1, 0.7, 0.2946], ["C", 0.25, 0.25, 0.2578], ["C", 0.35, 0.95, 0.2578], ["C", 0.45, 0.65, 0.2578], ["C", 0.55, 0.35, 0.2578], ["C", 0.65, 0.05, 0.2578], ["C", 0.75, 0.75, 0.2578], ["C", 0.85, 0.45, 0.2578], ["C", 0.95, 0.15, 0.2578], ["C", 0.05, 0.85, 0.2578], ["C", 0.15, 0.55, 0.2578], ["Si", 0.1, 0.2, 0.221], ["Si", 0.2, 0.9, 0.221], ["Si", 0.3, 0.6, 0.221], ["Si", 0.4, 0.3, 0.221], ["Si", 0.5, 1.0, 0.221], ["Si", 0.6, 0.7, 0.221], ["Si", 0.7, 0.4, 0.221], ["Si", 0.8, 0.1, 0.221], ["Si", 0.9, 0.8, 0.221], ["Si", 1.0, 0.5, 0.221], ["C", 0.15, 0.05, 0.1841], ["C", 0.45, 0.15, 0.1841], ["C", 0.35, 0.45, 0.1841], ["C", 0.65, 0.55, 0.1841], ["C", 0.55, 0.85, 0.1841], ["C", 0.85, 0.95, 0.1841], ["C", 0.75, 0.25, 0.1841], ["C", 0.05, 0.35, 0.1841], ["C", 0.95, 0.65, 0.1841], ["C", 0.25, 0.75, 0.1841], ["Si", 0.0, 0.0, 0.1473], ["Si", 0.3, 0.1, 0.1473], ["Si", 0.2, 0.4, 0.1473], ["Si", 0.5, 0.5, 0.1473], ["Si", 0.4, 0.8, 0.1473], ["Si", 0.7, 0.9, 0.1473], ["Si", 0.6, 0.2, 0.1473], ["Si", 0.9, 0.3, 0.1473], ["Si", 0.8, 0.6, 0.1473], ["Si", 0.1, 0.7, 0.1473], ["C", 0.25, 0.25, 0.1105], ["C", 0.35, 0.95, 0.1105], ["C", 0.45, 0.65, 0.1105], ["C", 0.55, 0.35, 0.1105], ["C", 0.65, 0.05, 0.1105], ["C", 0.75, 0.75, 0.1105], ["C", 0.85, 0.45, 0.1105], ["C", 0.95, 0.15, 0.1105], ["C", 0.05, 0.85, 0.1105], ["C", 0.15, 0.55, 0.1105], ["Si", 0.099, 0.1992, 0.0732], ["Si", 0.1971, 0.9032, 0.0735], ["Si", 0.2989, 0.6037, 0.0743], ["Si", 0.4036, 0.3032, 0.0724], ["Si", 0.5018, 0.0009, 0.0744], ["Si", 0.5988, 0.6982, 0.074], ["Si", 0.6951, 0.3972, 0.0722], ["Si", 0.8035, 0.0952, 0.0727], ["Si", 0.9027, 0.7994, 0.0731], ["Si", 0.9998, 0.4983, 0.0743], ["C", 0.1495, 0.0521, 0.035], ["C", 0.4569, 0.1512, 0.0349], ["C", 0.3492, 0.4571, 0.0365], ["C", 0.6424, 0.5476, 0.0339], ["C", 0.5511, 0.85, 0.0389], ["C", 0.8591, 0.9465, 0.035], ["C", 0.7472, 0.2453, 0.0362], ["C", 0.049, 0.3499, 0.0369], ["C", 0.9491, 0.6448, 0.0377], ["C", 0.2481, 0.7541, 0.0375], ["Si", 0.0118, 0.0027, 0.9906], ["Si", 0.3008, 0.1068, 0.002], ["Si", 0.1991, 0.4034, 0.0018], ["Si", 0.48, 0.5336, 0.9964], ["Si", 0.3962, 0.8189, 0.0031], ["Si", 0.7088, 0.8804, 0.0033], ["Si", 0.6178, 0.1631, 0.9973], ["Si", 0.8962, 0.3012, 0.0014], ["Si", 0.8003, 0.5938, 0.0012], ["Si", 0.0989, 0.6954, 0.0019], ["O", 0.2671, 0.8009, 0.654], ["O", 0.5476, 0.223, 0.713], ["O", 0.7856, 0.6385, 0.5825], ["O", 0.6583, 0.013, 0.9743], ["O", 0.6248, 0.543, 0.71], ["O", 0.9918, 0.1528, 0.58], ["Ti", 0.2978, 0.8606, 0.7168], ["Ti", 0.4891, 0.394, 0.7132], ["O", 0.5401, 0.8338, 0.4612], ["Ti", 0.7173, 0.6128, 0.6435], ["O", 0.5563, 0.7541, 0.5501], ["O", 0.6084, 0.2374, 0.9482], ["O", 0.1356, 0.5978, 0.8209], ["Ti", 0.0047, 0.3219, 0.5433], ["O", 0.6096, 0.5428, 0.4682], ["Ti", 0.6725, 0.3228, 0.5897], ["O", 0.698, 0.1345, 0.569], ["O", 0.5549, 0.6884, 0.6357], ["O", 0.202, 0.015, 0.7396], ["O", 0.0464, 0.8325, 0.9752], ["O", 0.2516, 0.108, 0.629], ["O", 0.6237, 0.622, 0.8077], ["O", 0.1068, 0.4609, 0.7416], ["Ta", 0.0613, 0.0073, 0.7815], ["O", 0.7272, 0.0375, 0.6701], ["O", 0.9344, 0.1585, 0.9756], ["Ti", 0.6451, 0.6063, 0.5386], ["O", 0.3831, 0.6172, 0.8541], ["Ti", 0.1431, 0.4031, 0.6866], ["O", 0.3319, 0.7647, 0.7697], ["Ta", 0.2033, 0.0545, 0.8863], ["O", 0.1896, 0.3528, 0.5838], ["O", 0.3286, 0.3902, 0.6776], ["Ti", 0.0608, 0.7573, 0.6558], ["O", 0.1502, 0.5486, 0.9753], ["Ti", 0.3443, 0.2401, 0.5989], ["O", 0.4477, 0.956, 0.7017], ["Ti", 0.5089, 0.9962, 0.5516], ["Ti", 0.7006, 0.6547, 0.754], ["O", 0.3276, 0.6205, 0.5814], ["Ti", 0.0544, 0.6259, 0.7667], ["O", 0.838, 0.3665, 0.5571], ["O", 0.0915, 0.5489, 0.6502], ["Ti", 0.4083, 0.781, 0.6033], ["O", 0.157, 0.0479, 0.4646], ["O", 0.3487, 0.1748, 0.8921], ["Ti", 0.826, 0.9164, 0.7], ["O", 0.752, 0.7382, 0.9747], ["O", 0.9343, 0.1914, 0.4989], ["O", 0.5515, 0.3658, 0.861], ["O", 0.5197, 0.9636, 0.6134], ["O", 0.516, 0.2417, 0.6272], ["Ti", 0.1638, 0.5489, 0.5893], ["O", 0.8878, 0.8915, 0.5518], ["O", 0.2564, 0.2568, 0.9755], ["O", 0.4059, 0.1596, 0.55], ["O", 0.8043, 0.6378, 0.4982], ["Ti", 0.2633, 0.7308, 0.8276], ["O", 0.6613, 0.9885, 0.5028], ["O", 0.1002, 0.0365, 0.9366], ["O", 0.0679, 0.7312, 0.5925], ["O", 0.7027, 0.833, 0.7367], ["O", 0.7271, 0.4246, 0.638], ["O", 0.9045, 0.0242, 0.7473], ["O", 0.7243, 0.2542, 0.4651], ["O", 0.2732, 0.7522, 0.4644], ["O", 0.0428, 0.5219, 0.5433], ["O", 0.4609, 0.4518, 0.949], ["O", 0.5662, 0.4415, 0.5587], ["O", 0.351, 0.9624, 0.9744], ["O", 0.0953, 0.1145, 0.8355], ["Ti", 0.5465, 0.0809, 0.6683], ["Ti", 0.065, 0.1098, 0.6344], ["O", 0.8564, 0.732, 0.6695], ["O", 0.2633, 0.8859, 0.8665], ["O", 0.4437, 0.1473, 0.4631], ["Ti", 0.4935, 0.5016, 0.8237], ["Ti", 0.8253, 0.0544, 0.5315], ["O", 0.0589, 0.3654, 0.47], ["O", 0.8742, 0.6054, 0.7654], ["O", 0.0413, 0.2507, 0.673], ["Ti", 0.4794, 0.3059, 0.9129], ["O", 0.0016, 0.9456, 0.6595], ["O", 0.1033, 0.7471, 0.7178], ["O", 0.3547, 0.8948, 0.5553], ["O", 0.8481, 0.448, 0.975], ["Ti", 0.9416, 0.7141, 0.5427], ["O", 0.4422, 0.6854, 0.9739], ["O", 0.8667, 0.9578, 0.4653], ["O", 0.4319, 0.4289, 0.77], ["O", 0.034, 0.7284, 0.4888], ["O", 0.3408, 0.4491, 0.466], ["O", 0.0636, 0.8324, 0.8009]]}, "structure_after_r2scan": {"lattice_angstrom": [[8.708, 4.354, 0.0], [-4.354, 8.708, 0.0], [0.0, 0.0, 29.555]], "sites_fractional": [["Si", 0.0134, 0.0017, 0.4379], ["Si", 0.3014, 0.0982, 0.4385], ["Si", 0.2005, 0.4047, 0.4401], ["Si", 0.4832, 0.4949, 0.4381], ["Si", 0.4077, 0.7985, 0.435], ["Si", 0.6927, 0.909, 0.448], ["Si", 0.5904, 0.1982, 0.4383], ["Si", 0.8946, 0.2821, 0.448], ["Si", 0.773, 0.595, 0.445], ["Si", 0.128, 0.7158, 0.4425], ["C", 0.2478, 0.2519, 0.4048], ["C", 0.3524, 0.9511, 0.4023], ["C", 0.4496, 0.645, 0.4015], ["C", 0.5432, 0.3489, 0.4036], ["C", 0.6498, 0.0485, 0.4053], ["C", 0.7506, 0.7511, 0.409], ["C", 0.8475, 0.4477, 0.4111], ["C", 0.9515, 0.1514, 0.405], ["C", 0.0571, 0.8498, 0.4039], ["C", 0.1489, 0.5558, 0.4063], ["Si", 0.0987, 0.2016, 0.3679], ["Si", 0.2024, 0.9007, 0.3665], ["Si", 0.2981, 0.5998, 0.3668], ["Si", 0.3967, 0.2994, 0.367], ["Si", 0.5028, 0.0001, 0.3673], ["Si", 0.6029, 0.7, 0.3682], ["Si", 0.6994, 0.3994, 0.3693], ["Si", 0.8001, 0.0993, 0.3687], ["Si", 0.9007, 0.7981, 0.3698], ["Si", 0.9964, 0.5015, 0.3705], ["C", 0.15, 0.05, 0.3315], ["C", 0.45, 0.15, 0.3315], ["C", 0.35, 0.45, 0.3315], ["C", 0.65, 0.55, 0.3315], ["C", 0.55, 0.85, 0.3315], ["C", 0.85, 0.95, 0.3315], ["C", 0.75, 0.25, 0.3315], ["C", 0.05, 0.35, 0.3315], ["C", 0.95, 0.65, 0.3315], ["C", 0.25, 0.75, 0.3315], ["Si", 0.0, 0.0, 0.2946], ["Si", 0.3, 0.1, 0.2946], ["Si", 0.2, 0.4, 0.2946], ["Si", 0.5, 0.5, 0.2946], ["Si", 0.4, 0.8, 0.2946], ["Si", 0.7, 0.9, 0.2946], ["Si", 0.6, 0.2, 0.2946], ["Si", 0.9, 0.3, 0.2946], ["Si", 0.8, 0.6, 0.2946], ["Si", 0.1, 0.7, 0.2946], ["C", 0.25, 0.25, 0.2578], ["C", 0.35, 0.95, 0.2578], ["C", 0.45, 0.65, 0.2578], ["C", 0.55, 0.35, 0.2578], ["C", 0.65, 0.05, 0.2578], ["C", 0.75, 0.75, 0.2578], ["C", 0.85, 0.45, 0.2578], ["C", 0.95, 0.15, 0.2578], ["C", 0.05, 0.85, 0.2578], ["C", 0.15, 0.55, 0.2578], ["Si", 0.1, 0.2, 0.221], ["Si", 0.2, 0.9, 0.221], ["Si", 0.3, 0.6, 0.221], ["Si", 0.4, 0.3, 0.221], ["Si", 0.5, 1.0, 0.221], ["Si", 0.6, 0.7, 0.221], ["Si", 0.7, 0.4, 0.221], ["Si", 0.8, 0.1, 0.221], ["Si", 0.9, 0.8, 0.221], ["Si", 1.0, 0.5, 0.221], ["C", 0.15, 0.05, 0.1841], ["C", 0.45, 0.15, 0.1841], ["C", 0.35, 0.45, 0.1841], ["C", 0.65, 0.55, 0.1841], ["C", 0.55, 0.85, 0.1841], ["C", 0.85, 0.95, 0.1841], ["C", 0.75, 0.25, 0.1841], ["C", 0.05, 0.35, 0.1841], ["C", 0.95, 0.65, 0.1841], ["C", 0.25, 0.75, 0.1841], ["Si", 0.0, 0.0, 0.1473], ["Si", 0.3, 0.1, 0.1473], ["Si", 0.2, 0.4, 0.1473], ["Si", 0.5, 0.5, 0.1473], ["Si", 0.4, 0.8, 0.1473], ["Si", 0.7, 0.9, 0.1473], ["Si", 0.6, 0.2, 0.1473], ["Si", 0.9, 0.3, 0.1473], ["Si", 0.8, 0.6, 0.1473], ["Si", 0.1, 0.7, 0.1473], ["C", 0.25, 0.25, 0.1105], ["C", 0.35, 0.95, 0.1105], ["C", 0.45, 0.65, 0.1105], ["C", 0.55, 0.35, 0.1105], ["C", 0.65, 0.05, 0.1105], ["C", 0.75, 0.75, 0.1105], ["C", 0.85, 0.45, 0.1105], ["C", 0.95, 0.15, 0.1105], ["C", 0.05, 0.85, 0.1105], ["C", 0.15, 0.55, 0.1105], ["Si", 0.099, 0.1994, 0.0733], ["Si", 0.1973, 0.9028, 0.0737], ["Si", 0.2992, 0.6036, 0.0743], ["Si", 0.4035, 0.3034, 0.0725], ["Si", 0.5019, 0.0008, 0.0744], ["Si", 0.5984, 0.6981, 0.074], ["Si", 0.6957, 0.3973, 0.0724], ["Si", 0.8037, 0.0951, 0.073], ["Si", 0.9026, 0.7996, 0.0732], ["Si", 0.9996, 0.4986, 0.0743], ["C", 0.1502, 0.0518, 0.0359], ["C", 0.4572, 0.1518, 0.0353], ["C", 0.3497, 0.4568, 0.0366], ["C", 0.6422, 0.547, 0.0342], ["C", 0.551, 0.85, 0.0391], ["C", 0.8591, 0.9468, 0.0354], ["C", 0.7487, 0.2454, 0.0371], ["C", 0.0488, 0.3502, 0.0374], ["C", 0.949, 0.6452, 0.038], ["C", 0.2481, 0.7542, 0.0378], ["Si", 0.0133, 0.0027, 0.992], ["Si", 0.3005, 0.1073, 0.0029], ["Si", 0.1984, 0.404, 0.0026], ["Si", 0.4802, 0.5327, 0.9969], ["Si", 0.3964, 0.8182, 0.0037], ["Si", 0.7086, 0.8815, 0.0037], ["Si", 0.6189, 0.1643, 0.9991], ["Si", 0.897, 0.3005, 0.002], ["Si", 0.8002, 0.5937, 0.0018], ["Si", 0.0988, 0.6959, 0.0025], ["O", 0.3098, 0.8235, 0.655], ["O", 0.6118, 0.2153, 0.717], ["O", 0.8205, 0.6379, 0.5821], ["O", 0.6572, 0.015, 0.9755], ["O", 0.698, 0.5369, 0.7091], ["O", 0.0303, 0.2156, 0.5862], ["Ti", 0.3366, 0.8731, 0.7189], ["Ti", 0.5621, 0.3889, 0.7146], ["O", 0.5449, 0.832, 0.462], ["Ti", 0.7707, 0.6176, 0.6439], ["O", 0.5902, 0.7215, 0.5507], ["O", 0.6191, 0.2437, 0.9506], ["O", 0.1926, 0.6081, 0.824], ["Ti", 0.001, 0.3373, 0.5394], ["O", 0.6185, 0.5372, 0.4698], ["Ti", 0.7105, 0.3216, 0.5941], ["O", 0.7284, 0.1383, 0.5682], ["O", 0.6072, 0.6975, 0.6383], ["O", 0.2574, 0.0267, 0.746], ["O", 0.0465, 0.8334, 0.976], ["O", 0.2958, 0.1289, 0.6349], ["O", 0.7204, 0.5905, 0.8087], ["O", 0.2192, 0.5049, 0.737], ["Ta", 0.1029, 0.0119, 0.783], ["O", 0.7723, 0.0189, 0.6717], ["O", 0.937, 0.1574, 0.9763], ["Ti", 0.6793, 0.5727, 0.5388], ["O", 0.4623, 0.6306, 0.8506], ["Ti", 0.2178, 0.4277, 0.6831], ["O", 0.3546, 0.7622, 0.7699], ["Ta", 0.226, 0.0501, 0.8906], ["O", 0.2487, 0.3864, 0.6073], ["O", 0.4058, 0.3915, 0.6776], ["Ti", 0.1219, 0.7899, 0.6523], ["O", 0.1499, 0.5494, 0.9763], ["Ti", 0.3967, 0.2686, 0.6104], ["O", 0.4992, 0.9514, 0.7064], ["Ti", 0.5323, 0.0361, 0.5533], ["Ti", 0.7866, 0.6358, 0.7542], ["O", 0.3592, 0.6422, 0.5843], ["Ti", 0.1315, 0.6486, 0.7655], ["O", 0.8279, 0.3909, 0.5452], ["O", 0.1482, 0.5826, 0.6534], ["Ti", 0.4763, 0.7847, 0.5985], ["O", 0.1587, 0.0473, 0.4649], ["O", 0.366, 0.1784, 0.8966], ["Ti", 0.8849, 0.9105, 0.7022], ["O", 0.7519, 0.7386, 0.9758], ["O", 0.9396, 0.1893, 0.4994], ["O", 0.5887, 0.3625, 0.8626], ["O", 0.5547, 0.9711, 0.6142], ["O", 0.5756, 0.2352, 0.6333], ["Ti", 0.1985, 0.5657, 0.5912], ["O", 0.9109, 0.8981, 0.5525], ["O", 0.2539, 0.2572, 0.9777], ["O", 0.4296, 0.1936, 0.5564], ["O", 0.8236, 0.631, 0.497], ["Ti", 0.3221, 0.7329, 0.8317], ["O", 0.6658, 0.9883, 0.5035], ["O", 0.1097, 0.0364, 0.9377], ["O", 0.0972, 0.7433, 0.5904], ["O", 0.7806, 0.8183, 0.7433], ["O", 0.793, 0.4235, 0.6366], ["O", 0.9544, 0.0375, 0.7456], ["O", 0.7278, 0.2496, 0.4654], ["O", 0.2776, 0.7526, 0.4647], ["O", 0.0719, 0.5137, 0.5477], ["O", 0.4623, 0.453, 0.9484], ["O", 0.5813, 0.4366, 0.571], ["O", 0.352, 0.9623, 0.9752], ["O", 0.1242, 0.1095, 0.839], ["Ti", 0.5969, 0.0715, 0.6719], ["Ti", 0.1108, 0.1488, 0.6389], ["O", 0.9048, 0.7405, 0.667], ["O", 0.2975, 0.8838, 0.8708], ["O", 0.4462, 0.146, 0.4653], ["Ti", 0.5657, 0.5009, 0.8233], ["Ti", 0.8342, 0.0464, 0.5266], ["O", 0.0616, 0.3683, 0.4708], ["O", 0.962, 0.5833, 0.7591], ["O", 0.1015, 0.277, 0.6826], ["Ti", 0.4981, 0.31, 0.9128], ["O", 0.0497, 0.974, 0.6565], ["O", 0.1337, 0.7868, 0.7171], ["O", 0.41, 0.9051, 0.5511], ["O", 0.8482, 0.4477, 0.9761], ["Ti", 0.9615, 0.7196, 0.5435], ["O", 0.4422, 0.6846, 0.9747], ["O", 0.8696, 0.9536, 0.4648], ["O", 0.5007, 0.4307, 0.7702], ["O", 0.0467, 0.7269, 0.4897], ["O", 0.3445, 0.4494, 0.467], ["O", 0.0947, 0.8365, 0.8013]]}, "definitions": "The barrier for holes is the channel's valence edge less the insulator's, and that for electrons is the insulator's conduction edge less the channel's. By our own rule, the glass's valence edge passes over one filled level for every 20 anions, which in oxides usually puts it 0.2 to 0.7 eV under the highest, and with nitrogen can put it further. Its conduction edge passes over up to as many empty levels that are spread over fewer than ten atoms.", "run_times": ["r²SCAN and HSE06 on the channel's crystal in our DFT code (8 atoms): 9 s on 16 vCPUs (AMD EPYC).", "melt, quench and vibrations of the glass with PET-MAD, 6 runs (107 atoms): 2,342 to 2,543 s each on 4 vCPUs (AMD EPYC).", "r²SCAN relaxation of the glass in our DFT code, 6 runs (107 atoms): 296 to 766 s each on 16 vCPUs (AMD EPYC).", "levels of the glass in our DFT code, once with HSE06 and twice with dielectric-dependent PBE0, 6 runs (107 atoms): 340 to 568 s each on 16 vCPUs (AMD EPYC, Intel Xeon).", "melt and quench of the insulator on the channel with PET-MAD, 10 runs (223 atoms): 997 to 1,566 s each on 16 vCPUs (AMD EPYC).", "r²SCAN relaxation of the stack in our DFT code, 10 runs (223 atoms): 103 to 245 s each on 16 vCPUs (AMD EPYC, Intel Xeon)."]}